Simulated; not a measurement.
{"formula": "C24H34CoN2O10", "space_group": "P-1", "property": "band gap", "method": {"name": "HSE06, without phonons or spin–orbit coupling", "program": "dft", "known_error": "In our tests on 44 magnetic insulators of 3d metals, HSE06 missed the measured gap, mostly an edge of absorption, by 0.7 eV on average, and was usually too wide."}, "notes": ["The least direct gap is taken within one spin.", "Excitations within a partly filled d shell can absorb light far below this gap.", "Coordinates of k are in the reciprocal axes of the conventional cell.", "The remaining notes are on the crystal's structure and ground state.", "r²SCAN+rVV10 can choose the wrong magnetic order, or give one to a crystal that really has none."], "caution": "The crystal's structure or ground state is in some doubt; see the notes after the results.", "structure": {"cell": {"a": 8.416, "b": 8.574, "c": 9.541, "alpha": 83.43, "beta": 63.4, "gamma": 75.63}, "sites": [["N", "2i", 0.0075, 0.1475, 0.1587], ["H", "2i", -0.0009, 0.2205, 0.8105], ["H", "2i", 0.0502, 0.4628, 0.7719], ["H", "2i", 0.089, 0.6423, 0.9343], ["H", "2i", 0.1025, 0.9528, 0.2697], ["H", "2i", 0.1869, 0.5125, 0.3696], ["H", "2i", 0.1559, 0.1124, 0.4367], ["H", "2i", 0.1471, 0.3633, 0.5177], ["H", "2i", 0.1882, 0.0914, 0.7206], ["H", "2i", 0.2954, 0.3676, 0.8962], ["H", "2i", 0.3262, 0.8277, 0.3105], ["H", "2i", 0.3521, 0.3263, 0.6148], ["H", "2i", 0.3951, 0.8247, 0.7671], ["H", "2i", 0.4126, 0.3662, 0.0894], ["H", "2i", 0.4297, 0.1674, 0.0479], ["H", "2i", 0.469, 0.1049, 0.7681], ["H", "2i", 0.4431, 0.6113, 0.4578], ["H", "2i", 0.4935, 0.4455, 0.8099], ["Co", "1a", 0, 0, 0], ["C", "2i", 0.0151, 0.592, 0.7576], ["C", "2i", 0.0361, 0.6915, 0.8496], ["C", "2i", 0.0559, 0.3405, 0.3485], ["C", "2i", 0.0716, 0.083, 0.2629], ["C", "2i", 0.0878, 0.4422, 0.4469], ["C", "2i", 0.0982, 0.1733, 0.3584], ["C", "2i", 0.3168, 0.7626, 0.0412], ["C", "2i", 0.4205, 0.8267, 0.5544], ["C", "2i", 0.4433, 0.3354, 0.8563], ["C", "2i", 0.4727, 0.7886, 0.2745], ["C", "2i", 0.4972, 0.2826, 0.5842], ["C", "2i", 0.4826, 0.2752, 0.9965], ["O", "2i", 0.1135, 0.1572, 0.8156], ["O", "2i", 0.2102, 0.6948, 0.1549], ["O", "2i", 0.2657, 0.8653, 0.9521], ["O", "2i", 0.3171, 0.9581, 0.5645], ["O", "2i", 0.4687, 0.7629, 0.6661]], "relaxed_in": "r²SCAN+rVV10", "starting_structure": "a measured one from the Crystallography Open Database"}, "values": {"band_gap_eV": 4.22, "gap_type": "between opposite spins", "valence_top_at": "zone-boundary point k = (0.5, 0, 0)", "conduction_bottom_at": "zone-boundary point k = (0.5, 0.5, 0)", "least_direct_gap_eV": 4.25, "least_direct_gap_at": "zone-boundary point k = (0.5, 0.5, 0)"}, "ground_state": {"method": "r²SCAN+rVV10", "program": "dft", "energy_above_hull_meV_per_atom": 116, "band_gap_eV": 1.76, "magnetic_order": "ferromagnetic", "kind_of_order_is_decided_in_this_method": false}, "notes_on_the_results": {"notes": ["The valence top is in the majority spin, and the conduction bottom in the other.", "The remaining notes are on the crystal's structure and ground state.", "Its volume ends 8% smaller than in the measured structure from which it began. The calculation leaves out thermal and zero-point expansion.", "The magnetic order is undecided, since the lowest states are too close to rank with confidence. The spins lie 8.4 Å or more apart and hardly couple, so they would be paramagnetic at all but the lowest temperatures."]}, "run_times": {"this_property": ["HSE06 single point with band energies (71 atoms, 18 k-points, bands at 7 k-points, spin-polarised): 1.9 min on 32 vCPUs (AMD EPYC)."]}}